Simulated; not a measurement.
{"formula": "ZnAs2", "space_group": "P4_32_12", "property": "self-trapping of a carrier as a small polaron", "of": {"carrier": "hole"}, "method": {"name": "r²SCAN supercell at one k-point, searched from several distortions in PBEsol, with the carrier's self-interaction avoided by taking its energy from an orbital of the distorted, neutral cell and its forces from a run with a twentieth of it", "program": "VASP 6.6.1, with our DFT code for the permittivities", "known_error": "In 34 cases in oxides and halides, of which only three were free holes, it agreed with measurement on whether a carrier traps itself."}, "notes": ["A starting distortion around a single atom was calculated for As and Zn. The valence-band top is mixed with Zn's 3d levels, which r²SCAN puts too high. That favours a free hole, so a hole that would trap itself may have been missed.", "The remaining notes are on the crystal's structure and ground state.", "The gap in r²SCAN is typically 20 to 30% too narrow, by our tests."], "caution": "Some of these results are doubtful; see the notes after them.", "values": {"trapping_energy_eV": 0.0}, "structure": {"cell": {"a": 5.378, "c": 19.338}, "sites": [["Zn", "8b", 0.14, 0.3498, 0.1983], ["As", "8b", 0.004, 0.9796, 0.8736], ["As", "8b", 0.1728, 0.6886, 0.4455]], "relaxed_in": "r²SCAN", "starting_structure": "a guess, made by putting other elements into another crystal's structure, and relaxing or resizing it with learned potentials"}, "ground_state": {"method": "r²SCAN", "program": "our DFT code", "energy_above_hull_meV_per_atom": 0, "magnetic_order": "none"}, "notes_on_the_results": {"notes": ["The supercell has 96 atoms, and its images lie 10.8 Å apart. In that cell, at one mean-value k-point, away from Γ, VASP relaxed seven starting distortions with PBEsol, in which none bound the hole, and then the likeliest of them with r²SCAN. In r²SCAN, at that k-point, the undistorted cell's highest filled orbital is 75% on As and 25% on Zn, counting only what lies within spheres about the atoms.", "No self-trapped hole was found. From the likeliest starting structure it spread too far to count as localised in both functionals, even when the forces that it exerts on the atoms were artificially increased. So the trapping energy is given as 0. A large polaron, wider than the cell, isn't ruled out.", "Another form of this crystal is 4 meV per atom lower, so this one may be unstable to a distortion that this supercell can't hold."]}, "run_times": {"this_property": ["Our DFT code, r²SCAN single point (24 atoms, 18 k-points): 18 s on 4 vCPUs (AMD EPYC).", "Our DFT code, r²SCAN DFPT Γ-point phonons, permittivity and Born charges with their ground state (24 atoms, 50 k-points, 144-point k-mesh for the density and further k-points of its own for the field's response): 5.0 min on 16 vCPUs (AMD EPYC).", "pydefect, finite-size charge corrections: 3 s on 4 vCPUs (AMD EPYC)."]}}